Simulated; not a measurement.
{"formula": "C7H10N6O8S", "space_group": "P-1", "property": "effective masses", "method": {"name": "r²SCAN+rVV10 without spin–orbit coupling or phonons, as the bare bands' conductivity masses, averaged over each edge's carriers at 300 K", "program": "The DFT code and BoltzTraP2 26.3.1"}, "notes": ["A carrier's mass is the harmonic mean over directions.", "The distance to the next band is the least at one k-point, among the states within 0.1 eV of the edge.", "A density-of-states mass gives the effective density of states at 300 K, and can lie under the conductivity mass where a band isn't parabolic.", "Values are capped at 50 mₑ. A heavier mass is only rough, and the interpolation's noise can make it far too light.", "Coordinates of k are in the reciprocal axes of the conventional cell."], "caution": "The crystal's structure or ground state is in some doubt; see the notes after the results.", "structure": {"cell": {"a": 6.876, "b": 9.791, "c": 9.958, "alpha": 94.56, "beta": 102.69, "gamma": 110.07}, "sites": [["C", "2i", -0.0033, 0.0122, 0.2172], ["C", "2i", 0.0057, 0.2254, 0.7272], ["C", "2i", 0.0736, 0.1403, 0.8179], ["C", "2i", 0.1364, 0.8437, 0.4002], ["C", "2i", 0.1392, 0.0813, 0.3451], ["C", "2i", 0.2241, 0.0031, 0.4461], ["C", "2i", 0.3767, 0.7987, 0.1285], ["H", "2i", 0.0624, 0.9233, 0.853], ["H", "2i", 0.0707, 0.3446, 0.7544], ["H", "2i", 0.2635, 0.5349, 0.0961], ["H", "2i", 0.2435, 0.534, 0.2618], ["H", "2i", 0.3036, 0.5631, 0.6344], ["H", "2i", 0.3475, 0.6199, 0.7923], ["H", "2i", 0.4168, 1.008, 0.1016], ["H", "2i", 0.4657, 0.5196, 0.2247], ["H", "2i", 0.4414, 0.0085, 0.7352], ["H", "2i", 0.4696, 0.2279, 0.6752], ["O", "2i", 0.1639, 0.3041, 0.279], ["O", "2i", 0.1912, 0.6291, 0.4416], ["O", "2i", 0.2556, 0.795, 0.6189], ["O", "2i", 0.2634, 0.1371, 0.0373], ["O", "2i", 0.3026, 0.349, 0.9732], ["O", "2i", 0.2947, 0.3046, 0.4974], ["O", "2i", 0.34, 0.5384, 0.7266], ["O", "2i", 0.3637, 0.0643, 0.5575], ["N", "2i", 0.199, 0.7515, 0.4922], ["N", "2i", 0.2047, 0.2398, 0.3763], ["N", "2i", 0.2225, 0.2134, 0.9508], ["N", "2i", 0.3479, 0.5679, 0.2006], ["N", "2i", 0.4455, 0.7221, 0.2236], ["N", "2i", 0.4647, 0.9446, 0.1662], ["S", "2i", 0.1991, 0.7144, 0.9728]], "relaxed_in": "r²SCAN+rVV10", "starting_structure": "a measured one from the Crystallography Open Database"}, "values": {"electron_mass_mₑ": 13, "electron_masses_by_direction_mₑ": {"at 4° from b": 6.2, "at 9° from c": 20, "at 2° from the normal to the bc plane": "over 50"}, "electron_density_of_states_mass_mₑ": 11, "effective_density_of_conduction_states_at_300_K_per_cm3": 9.6e+20, "conduction_bottom_at": "near k = (−0.3, 0.54, 0.23)", "distance_to_the_next_conduction_band_eV": 0.02, "hole_mass_mₑ": 41, "hole_masses_by_direction_mₑ": {"at 3° from [101]": 18, "at 4° from [110]": "over 50", "at 6° from [1−1−1]": "over 50"}, "hole_density_of_states_mass_mₑ": 16, "effective_density_of_valence_states_at_300_K_per_cm3": 1.5e+21, "valence_top_at": "zone-boundary point k = (0.5, 0, −0.5)", "distance_to_the_next_valence_band_eV": 0.12}, "ground_state": {"method": "r²SCAN+rVV10", "program": "dft", "energy_above_hull_meV_per_atom": 467, "magnetic_order": "none"}, "notes_on_the_results": {"notes": ["Electrons, whose edge lies at a point near k = (−0.3, 0.54, 0.23): 6.24 mₑ at 4° from b, 19.9 at 9° from c and 83 at 2° from the normal to the bc plane, with a harmonic mean of 13.5. Their density-of-states mass, with all bands and valleys, is 11.3 mₑ. At the edge's own wavevector, the next band lies 0.17 eV higher. Among the states within 0.1 eV of the edge, that vertical distance falls to about 0.02 eV.", "The valence band comes within 0.02 eV of its top at a point near k = (−0.3, 0.54, 0.23) too.", "Holes, whose edge lies at the zone-boundary point k = (0.5, 0, −0.5): 17.7 mₑ at 3° from [101], 86 at 4° from [110] and 170 at 6° from [1−1−1], with a harmonic mean of 40.5. Their band comes within 0.02 eV of that edge at a point near k = (−0.3, 0.54, 0.23), where the gap counts as direct. Their density-of-states mass, with all bands and valleys, is 15.6 mₑ. At the edge's own wavevector, the next band lies 0.13 eV lower. Among the states within 0.1 eV of the edge, that vertical distance falls to about 0.12 eV.", "The remaining notes are on the crystal's structure and ground state.", "Its volume ends 7% smaller than in the measured structure from which it began. The calculation leaves out thermal and zero-point expansion.", "In our tests on crystals of molecules, so narrow a gap in r²SCAN+rVV10 was typically 25 to 40% narrower than HSE06's, which may itself be too narrow."], "on_the_method": {"known_error": "We have no test on crystals of molecules or on bands as narrow as its electrons' and holes', whose masses depend strongly on the functional, and whose real carriers often hop as small polarons."}}, "run_times": {"this_property": ["r²SCAN+rVV10 single point with band energies, 6 runs (64 atoms, 18 k-points): from 14 s (bands at 2 k-points) to 1.9 min (bands at 320 k-points) on 16 vCPUs (Intel Xeon), summing to 6.9 min.", "BoltzTraP2, band interpolation and Boltzmann transport (64 atoms, 7 bands, 318 irreducible k-points): 4 s on 4 vCPUs (AMD EPYC).", "Together these used 1.8 vCPU-hours."]}}